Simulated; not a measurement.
{"formula": "FeRh2Pd", "space_group": "R-3m", "property": "optical response and colour of a metal", "method": {"name": "r²SCAN", "program": "dft", "known_error": "In our tests on 21 metals, its reflectance near 633 nm missed the measured one by 4 percentage points in the median, but by 19 to 28 in copper, TiN and AuAl₂, and in an earlier test by 38 in VN."}, "notes": ["The spectrum is that of independent particles, without local fields or spin–orbit coupling. The free electrons' damping isn't calculated, but taken as 0.1 eV. The transitions between bands are smeared by 0.1 eV, and their lifetimes, which would smooth peaks and dips, are left out.", "A reflectance is a flat surface's at normal incidence, and the colour is that of its mirror reflection in daylight. They and ε are means over polarisations. The film is free-standing and has that mean ε, and the sunlight is AM1.5G. The sphere is far smaller than the wavelength, and a value for a range is a mean over photon energy.", "These are the figures of the magnetic order that is given, and can change much with that order. The plasma energy and colour can be far off if the moments are false.", "The lowest plasmon is taken as the first energy at which ε₁ rises through zero with an ε₂ under 2, or under 5 if that zero is sharp. The strongest peak of energy loss can lie far higher. Over 8 eV ε₁ often grazes zero, so the plasmon can be many eV wide, and another zero could have counted. Its energy hasn't been tested against measurement.", "The remaining notes are on the crystal's structure and ground state.", "r²SCAN puts the magnetic metals Cr, Fe and Co too low in energy beside many of their compounds, so one that has been made can seem unstable, most of all where that element is among its competing phases.", "r²SCAN can give a metal moments that are too large, or that the real one lacks, and can choose the wrong order."], "values": {"unscreened_plasma_energy_of_free_electrons_eV": 6.32, "least_unscreened_plasma_energy_over_polarisations_eV": 4.58, "polarisation_of_plasmon_and_onset": "across c", "lowest_plasmon_eV": 8.55, "interband_onset_eV": null, "reflectance_percent": {"450 nm": 69, "550 nm": 71, "633 nm": 74, "650 nm": 74}, "permittivity_at_633_nm": {"ε1": -19, "ε2": 26}, "interband_ε2": {"0.5 eV": 147, "0.75 eV": 83, "1 eV": 50, "1.25 eV": 42, "1.5 eV": 40, "2 eV": 25, "3 eV": 14, "5 eV": 5.3}, "plasmonic_quality_−ε1/ε2_at_633_nm": 0.72, "colour_CIELAB": {"L*": 87, "a*": 2, "b*": 2, "C*": 2}, "sunlight_absorbed_by_an_opaque_piece_percent": 25, "daylight_through_a_10_nm_film_percent": 16, "width_of_hyperbolic_range_eV": 0.0, "absorption_of_a_small_sphere_in_water_um2_per_um3": {"400 to 700 nm": 11, "700 to 1350 nm": 2.4}, "mean_interband_ε2_from_800_to_2500_nm": 65}, "structure": {"cell": {"a": 2.721, "c": 25.948}, "sites": [["Fe", "3a", 0, 0, 0], ["Rh", "6c", 0, 0, 0.2557], ["Pd", "3b", 0, 0, 0.5]], "relaxed_in": "r²SCAN", "starting_structure": "a calculated one from the Alexandria database"}, "ground_state": {"method": "r²SCAN", "program": "dft", "energy_above_hull_meV_per_atom": 111, "magnetic_order": "ferromagnetic"}, "notes_on_the_results": {"notes": ["The free electrons' plasma energy is 6.32 eV (7.0 across c and 4.6 along c). The plasmon is given for light polarised across c, where the crystal conducts best. With the transitions between bands, the lowest plasmon lies at 8.55 eV, where that polarisation's ε₁ rises through zero and ε₂, with the free electrons' part, is 1.9.", "For light polarised across c, the ε₂ of the transitions between bands is already over 1 at 0.3 eV, the lowest energy that is looked at, so no onset is given. A clear window, in which it stays under 1 just above the plasmon, is looked for only where the plasmon lies under 5 eV.", "At 633 nm, depending on the polarisation, it reflects 76% across c and 69% along c, a contrast of 7 points.", "The absorption of a small sphere of it in water has no strong, clear peak between 0.5 and 5 eV, but rises to 98 μm² per μm³ by 5 eV. The sphere's plasmon needs ε₁ near −3.5 and a small ε₂."]}, "run_times": {"this_property": ["r²SCAN single point with independent-particle optics (4 atoms, 6,272 k-points, 78 bands, k·p interpolation between the k-points, spin-polarised): 94 s on 16 vCPUs (AMD EPYC)."]}}